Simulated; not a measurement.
{"formula": "OsSb2", "space_group": "Pnnm", "property": "effective masses", "method": {"name": "r²SCAN without spin–orbit coupling or phonons, as the bare bands' conductivity masses, averaged over each edge's carriers at 300 K", "program": "The DFT code and BoltzTraP2 26.3.1", "known_error": "We have no test on the edges of a gap that may lie between d levels, whose masses depend strongly on the functional."}, "notes": ["A carrier's mass is the harmonic mean over directions.", "The distance to the next band is the least at one k-point, among the states within 0.1 eV of the edge.", "Spin–orbit coupling on its heavy atoms can change the masses markedly.", "Spin–orbit coupling splits a degenerate valence top, and can make the holes' density-of-states mass lighter.", "Coordinates of k are in the reciprocal axes of the conventional cell."], "caution": "Some of these results are doubtful; see the notes after them.", "structure": {"cell": {"a": 5.967, "b": 6.723, "c": 3.243}, "sites": [["Os", "2a", 0, 0, 0], ["Sb", "4g", 0.1819, 0.3589, 0]], "relaxed_in": "r²SCAN", "starting_structure": "a measured one from the Crystallography Open Database"}, "values": {"electron_mass_mₑ": 0.68, "electron_masses_by_direction_mₑ": {"along a": 0.51, "along c": 0.55, "along b": 1.6}, "electron_density_of_states_mass_mₑ": 1.2, "effective_density_of_conduction_states_at_300_K_per_cm3": 3.4e+19, "conduction_bottom_at": "near k = (0, 0, 0.25)", "distance_to_the_next_conduction_band_eV": 0.56, "hole_mass_mₑ": 0.52, "hole_masses_by_direction_mₑ": {"along a": 0.39, "along b": 0.5, "along c": 0.82}, "hole_density_of_states_mass_mₑ": 0.85, "effective_density_of_valence_states_at_300_K_per_cm3": 2e+19, "valence_top_at": "zone-boundary point k = (0.5, 0.5, 0.5)", "distance_to_the_next_valence_band_eV": 0.0}, "ground_state": {"method": "r²SCAN", "program": "dft", "energy_above_hull_meV_per_atom": 0, "magnetic_order": "none"}, "notes_on_the_results": {"notes": ["Two bands meet at the valence top.", "The gap of these bands, 0.50 eV, is well under HSE06's with spin–orbit coupling, 0.92, but HSE06 can overstate the gaps of such compounds, so either may be the nearer.", "The remaining notes are on the crystal's structure and ground state.", "Without spin–orbit coupling, a narrow gap in r²SCAN of a compound of Sb, Te, Hg or Tl can be too wide as well as too narrow."]}, "run_times": {"this_property": ["r²SCAN single point with band energies, 4 runs (6 atoms, 168 k-points): from 10 s (bands at 84 k-points) to 14 s (bands at 276 k-points) on 4 vCPUs (AMD EPYC), summing to 45 s.", "r²SCAN single point with band energies, 2 runs (6 atoms, 168 k-points, bands at 320 k-points): 7 to 8 s each on 16 vCPUs (AMD EPYC).", "BoltzTraP2, band interpolation and Boltzmann transport (6 atoms, 4 bands, 648 irreducible k-points): 34 s on 4 vCPUs (AMD EPYC).", "Together these used 9.3 vCPU-minutes."]}}